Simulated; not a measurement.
{"formula": "YbPtBi", "space_group": "F-43m", "property": "altermagnetism and spin splitting", "method": {"name": "r²SCAN+rVV10", "program": "dft", "known_error": "Its classing of a given order agreed with a second analysis for all 137 antiferromagnets in our tests, so it is as sure as the calculated order and structure."}, "notes": ["These values belong to the calculated collinear order, which may well not be the real one, and another order would have others.", "The values leave out spin–orbit coupling.", "The remaining notes are on the crystal's structure and ground state.", "r²SCAN binds trivalent Yb too weakly, by about 0.6 eV for each Yb atom beyond its usual error, and divalent YbCl₂ by 0.4, in our tests against measurement. It also puts Yb's filled 4f levels too high, which narrows the gap of a compound of divalent Yb or closes it.", "r²SCAN+rVV10 can give a metal moments that are too large, or that the real one lacks, and can choose the wrong order."], "structure": {"cell": {"a": 6.671}, "sites": [["Yb", "4a", 0, 0, 0], ["Pt", "4c", 0.25, 0.25, 0.25], ["Bi", "4b", 0.5, 0.5, 0.5]], "relaxed_in": "r²SCAN+rVV10", "starting_structure": "a calculated one from the Materials Project"}, "values": {"is_altermagnet": false}, "ground_state": {"method": "r²SCAN+rVV10", "program": "dft", "energy_above_hull_meV_per_atom": 0, "magnetic_order": "antiferromagnetic"}, "notes_on_the_results": {"notes": ["In the calculated order, spins are opposed in 2/3 of the Yb–Yb pairs at 4.72 Å and in none at 6.67 Å. The real crystal's pattern can be another.", "It isn't an altermagnet, since a translation takes one spin's atoms to the other's, which makes the two spins' bands the same at every k-point. None of the orders that were searched is one."]}}